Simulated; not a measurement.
{"formula": "Li2BrCl", "space_group": "P3m1", "property": "electric field gradients and quadrupole couplings", "method": {"name": "r²SCAN", "program": "dft", "known_error": "In our tests on 74 crystals, 83 quadrupole couplings of various elements lay typically 10% from the measured ones, and within 25% four times in five, though small ones can be far off."}, "notes": ["The gradients are for atoms at rest. Vzz is the tensor's principal value of largest size. A coupling is the size of eQVzz/h, for the isotope's tabulated quadrupole moment Q (Stone, IAEA, INDC(NDS)-0833, 2021). A site's number counts its element's sites in the structure's order.", "The remaining notes are on the crystal's structure and ground state.", "The gap of a halide in r²SCAN is typically 25 to 35% too narrow, by our tests."], "values": {"sites": {"Li1": {"Vzz_1e21_V_per_m2": 0.03, "asymmetry": 0.0, "isotope": "7Li", "quadrupole_coupling_size_MHz": 0.029, "highest_NQR_line_MHz": 0.015}, "Li2": {"Vzz_1e21_V_per_m2": -0.023, "asymmetry": 0.0, "isotope": "7Li", "quadrupole_coupling_size_MHz": 0.022, "highest_NQR_line_MHz": 0.011}, "Br": {"Vzz_1e21_V_per_m2": 2.06, "asymmetry": 0.0, "isotope": "79Br", "quadrupole_coupling_size_MHz": 15.4, "highest_NQR_line_MHz": 7.7}, "Cl": {"Vzz_1e21_V_per_m2": -1.01, "asymmetry": 0.0, "Vzz_axis": "along c (towards a neighbouring Li)", "isotope": "35Cl", "quadrupole_coupling_size_MHz": 2.0, "highest_NQR_line_MHz": 1.0}}}, "structure": {"cell": {"a": 4.028, "c": 6.461}, "sites": [["Li", "1a", 0, 0, 0], ["Li", "1b", "1/3", "2/3", 0.4668], ["Br", "1a", 0, 0, 0.6047], ["Cl", "1b", "1/3", "2/3", 0.1019]], "relaxed_in": "r²SCAN", "starting_structure": "a calculated one, made by putting other elements into a structure from the Materials Project or the Crystallography Open Database and relaxing it with the learned potential PET-OMat"}, "ground_state": {"method": "r²SCAN", "program": "dft", "energy_above_hull_meV_per_atom": 8, "magnetic_order": "none"}, "notes_on_the_results": {"notes": ["By Löwdin's projections, Cl's p orbital along the axis of Vzz holds 1.93 electrons, and the two across it 1.93 each on average. These counts move charge from anions to cations, so they compare only between sites with like neighbours, and to about 0.03 electron. In our tests an imbalance of under 0.2 electron followed the gradient poorly."]}, "run_times": {"this_property": ["r²SCAN single point with electric field gradients (4 atoms, 450 k-points): 6 s on 4 vCPUs (Intel Xeon).", "r²SCAN single point (4 atoms, 450 k-points): 7 s on 4 vCPUs (Intel Xeon).", "Together these used 52 vCPU-seconds."]}}